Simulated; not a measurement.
{"formula": "Y2CoNi", "space_group": "P2_1/m", "property": "plasma frequency and Fermi velocity", "method": {"name": "r²SCAN", "program": "The DFT code and BoltzTraP2 26.3.1", "known_error": "In our tests on 28 metals, its plasma frequencies missed the measured ones by 13% in the median and were mostly too high, most of all in the magnets Fe and FeSn, at 1.7 and 2.6 times the measured."}, "notes": ["BoltzTraP2 interpolated the bands from 927 irreducible k-points. The sums over the Fermi surface are at 300 K, without spin–orbit coupling. The plasma frequency is Drude's, unscreened. All electrons are taken to have one mean free path λ, which isn't calculated. Correlations that make electrons heavier are left out.", "These are the figures of the magnetic order that is given, and can change much with that order.", "The remaining notes are on the crystal's structure and ground state.", "r²SCAN puts the magnetic metals Cr, Fe and Co too low in energy beside many of their compounds, so one that has been made can seem unstable, most of all where that element is among its competing phases.", "A non-collinear magnetic order, of which none was calculated, may be lower.", "r²SCAN can give a metal moments that are too large, or that the real one lacks, and can choose the wrong order."], "values": {"plasma_frequency_eV": 2.1, "rms_fermi_velocity_1e5_m_per_s": 2.57, "resistivity_times_mean_free_path_1e-16_ohm_m2": 30.7, "lowest_plasma_frequency_eV": 1.95, "highest_plasma_frequency_eV": 2.23, "resistivity_times_mean_free_path_along_best_axis_1e-16_ohm_m2": 27.6, "resistivity_times_mean_free_path_along_worst_axis_1e-16_ohm_m2": 35.0}, "structure": {"cell": {"a": 5.769, "b": 3.822, "c": 7.902, "beta": 110.36}, "sites": [["Y", "2e", 0.2147, 0.25, 0.4294], ["Y", "2e", 0.2178, 0.25, 0.9285], ["Co", "2e", 0.6293, 0.25, 0.2812], ["Ni", "2e", 0.6272, 0.25, 0.7836]], "relaxed_in": "r²SCAN", "starting_structure": "a calculated one from the Alexandria database"}, "ground_state": {"method": "r²SCAN", "program": "dft", "energy_above_hull_meV_per_atom": 51, "magnetic_order": "antiferromagnetic"}, "notes_on_the_results": {"notes": ["The plasma frequency is 2.23 eV along b, 2.10 at 6° from the normal to the bc plane and 1.95 at 6° from c, with a root mean square of 2.10. On their own k-mesh, these sums have 0.52 states per eV and atom at the Fermi level.", "The resistivity times λ is 27.6 × 10⁻¹⁶ Ω m² along b, 30.4 at 15° from the normal to the bc plane and 35.0 at 15° from c, with a harmonic mean of 30.7."]}, "run_times": {"this_property": ["r²SCAN single point with band energies, 6 runs (8 atoms, 560 k-points, spin-polarised): from 53 s (bands at 126 k-points) to 65 s (bands at 320 k-points) on 16 vCPUs, summing to 5.8 min.", "BoltzTraP2, band interpolation and Boltzmann transport, 3 runs (8 atoms, 12 bands): from 3 s (126 irreducible k-points) to 7 s (927 irreducible k-points) on 4 vCPUs (Intel Xeon), summing to 14 s.", "Together these used 94 vCPU-minutes."]}}